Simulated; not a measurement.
{"formula": "CsRbSe2", "space_group": "P-62m", "property": "refractive index and optical absorption", "method": {"name": "r²SCAN+rVV10 by independent particles, moved to HSE06's gap, without excitons, local fields, phonons or spin–orbit coupling", "program": "dft", "known_error": "In our tests on 54 crystals with direct gaps over 1.2 eV, it missed the refractive index measured below the gap by 3% on average, while Abbe numbers were about a quarter too high, and absorption near the edge was often only half the measured."}, "notes": ["Local fields, which are strong in a molecule or a molecular ion, would lower the index most along its bonds, and can halve the birefringence.", "The onsets share the error of HSE06's gap. In our tests on 150 semiconductors to which it gave 1 to 4 eV, HSE06 missed the measured gap by 0.3 eV on average, and was up to about 1 eV too narrow in ionic ones.", "The remaining notes are on the crystal's structure and ground state.", "The gap in r²SCAN+rVV10 is typically 20 to 30% too narrow, by our tests."], "caution": "Some of these results are doubtful; see the notes after them.", "values": {"refractive_index_at_long_wavelengths": 1.88, "electronic_permittivity": 3.53, "refractive_index_at_589_nm": 1.97, "refractive_index_at_589_nm_by_polarisation": {"across c": 1.87, "along c": 2.16}, "birefringence_at_long_wavelengths": 0.264, "birefringence_at_589_nm": 0.294, "abbe_number": null, "onset_of_direct_absorption_at_1_per_μm_eV": 2.57, "onset_above_band_gap_eV": 0.54, "onset_of_direct_absorption_at_10_per_μm_eV": 4.86, "direct_absorption_at_589_nm_per_μm": 0.1, "efficiency_of_an_ideal_solar_cell_0.5_μm_thick_by_direct_absorption_percent": 9.5}, "structure": {"cell": {"a": 9.441, "c": 6.386}, "sites": [["Cs", "3f", 0.3571, 0, 0], ["Rb", "3g", 0.6881, 0, 0.5], ["Se", "2e", 0, 0, 0.1887], ["Se", "4h", "1/3", "2/3", 0.3118]], "relaxed_in": "r²SCAN+rVV10", "starting_structure": "a calculated one from the Open Quantum Materials Database"}, "ground_state": {"method": "r²SCAN+rVV10", "program": "dft", "energy_above_hull_meV_per_atom": 24, "magnetic_order": "none"}, "notes_on_the_results": {"notes": ["Every transition is moved up by 0.70 eV, which makes the least direct gap 2.10 eV, as in HSE06. The band gap in HSE06 is 2.03 eV, and without phonons nothing is absorbed between the two.", "The transition across r²SCAN+rVV10's least direct gap, at A, is weak: its Kane energy 2|p|²/m is 0.09 eV, as a mean over polarisations (0.13 across c and 0.00 along c). That is summed over the 2 transitions within about 0.03 eV of the lowest. The first transition at that point whose mean Kane energy is 1 eV or more lies 2.77 eV higher.", "Direct absorption that is under 1 per μm, but can still matter in a thick piece, begins at the least direct gap of 2.10 eV.", "The polarisations' onsets lie close together: their spread, from where one reaches 1 per μm to where all do, is 0.07 eV.", "Up to 9 eV, the mean ε₂, smoothed by 0.1 eV, has peaks of 5.2 at 5.3 eV and 6.7 at 6.5 eV.", "Light of 589 nm lies above the direct gap, so the index there is the real part of a complex one, which we haven't tested and which can change fast with the wavelength. The mean index rises by 0.0556 from 656 to 486 nm, for an Abbe number of 17.5, which doesn't count, since the crystal absorbs at or near those wavelengths.", "Sunlight (AM1.5G) offers 13.9 mA/cm² above the band gap of 2.03 eV, of which a film 500 nm thick on a mirror, with no reflection at its front, absorbs 6.0 by direct transitions. With only the radiative loss of a perfect absorber with that gap, a film's efficiency would be 9.5%.", "Spin–orbit coupling, which is left out, narrows the least direct gap by 0.09 eV, and may move the onsets by as much."]}, "run_times": {"this_property": ["HSE06 single point with band energies (12 atoms, 45 k-points, bands at 4 k-points): 69 s on 16 vCPUs (Intel Xeon).", "r²SCAN+rVV10 single point with independent-particle optics (12 atoms, 45 k-points, 157 bands, k·p interpolation between the k-points): 1.7 min on 4 vCPUs (Intel Xeon).", "r²SCAN+rVV10 single point with independent-particle optics (12 atoms, 45 k-points, 1 k-point for the optics, 22 empty bands): 49 s on 4 vCPUs (Intel Xeon).", "Together these used 28 vCPU-minutes."]}}